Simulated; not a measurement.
{"formula": "La3Ni3Ge", "space_group": "C2/m", "property": "optical response and colour of a metal", "method": {"name": "r²SCAN", "program": "dft", "known_error": "In our tests on 21 metals, its reflectance near 633 nm missed the measured one by 4 percentage points in the median, but by 19 to 28 in copper, TiN and AuAl₂, and in an earlier test by 38 in VN."}, "notes": ["The spectrum is that of independent particles, without local fields or spin–orbit coupling. The free electrons' damping isn't calculated, but taken as 0.1 eV. The transitions between bands are smeared by 0.1 eV, and their lifetimes, which would smooth peaks and dips, are left out.", "A reflectance is a flat surface's at normal incidence, and the colour is that of its mirror reflection in daylight. They and ε are means over polarisations. The film is free-standing and has that mean ε, and the sunlight is AM1.5G. The sphere is far smaller than the wavelength, and a value for a range is a mean over photon energy.", "r²SCAN misplaces the f levels of La, so the transitions from or to them are unreliable.", "The lowest plasmon is taken as the first energy at which ε₁ rises through zero with an ε₂ under 2, or under 5 if that zero is sharp. The strongest peak of energy loss can lie far higher. Over 8 eV ε₁ often grazes zero, so the plasmon can be many eV wide, and another zero could have counted. Its energy hasn't been tested against measurement."], "values": {"unscreened_plasma_energy_of_free_electrons_eV": 2.4, "least_unscreened_plasma_energy_over_polarisations_eV": 1.79, "polarisation_of_plasmon_and_onset": "in the direction in which the crystal conducts best", "lowest_plasmon_eV": 12.59, "interband_onset_eV": null, "reflectance_percent": {"450 nm": 54, "550 nm": 54, "633 nm": 58, "650 nm": 58}, "permittivity_at_633_nm": {"ε1": -3.8, "ε2": 20}, "interband_ε2": {"0.5 eV": 87, "0.75 eV": 53, "1 eV": 40, "1.25 eV": 32, "1.5 eV": 26, "2 eV": 19, "3 eV": 13, "5 eV": 6.6}, "plasmonic_quality_−ε1/ε2_at_633_nm": 0.19, "colour_CIELAB": {"L*": 79, "a*": 1, "b*": 1, "C*": 2}, "sunlight_absorbed_by_an_opaque_piece_percent": 40, "daylight_through_a_10_nm_film_percent": 25, "width_of_hyperbolic_range_eV": 0.0, "absorption_of_a_small_sphere_in_water_um2_per_um3": {"400 to 700 nm": 17, "700 to 1350 nm": 5.0}, "mean_interband_ε2_from_800_to_2500_nm": 43}, "structure": {"cell": {"a": 10.949, "b": 4.115, "c": 14.542, "beta": 110.94}, "sites": [["La", "4i", 0.0267, 0, 0.3866], ["La", "4i", 0.0989, 0, 0.9225], ["La", "4i", 0.2417, 0, 0.2296], ["Ni", "4i", 0.3552, 0, 0.4609], ["Ni", "4i", 0.3981, 0, 0.9233], ["Ni", "4i", 0.4426, 0, 0.765], ["Ge", "4i", 0.2562, 0, 0.5993]], "relaxed_in": "r²SCAN", "starting_structure": "a calculated one from the Alexandria database"}, "ground_state": {"method": "r²SCAN", "program": "dft", "energy_above_hull_meV_per_atom": 99, "magnetic_order": "none"}, "notes_on_the_results": {"notes": ["The free electrons' plasma energy is 2.40 eV (3.0 along b, 2.3 perpendicular to the ab plane and 1.8 along a). The plasmon is given for light polarised in the direction in which the crystal conducts best. With the transitions between bands, the lowest plasmon lies at 12.59 eV, where that polarisation's ε₁ rises through zero and ε₂, with the free electrons' part, is 0.75.", "For light polarised in the direction in which the crystal conducts best, the ε₂ of the transitions between bands is already over 1 at 0.3 eV, the lowest energy that is looked at, so no onset is given. A clear window, in which it stays under 1 just above the plasmon, is looked for only where the plasmon lies under 5 eV.", "At 633 nm, by axis, ε is −7.9 + 20i along c, −4.0 + 17i along b and 0.43 + 22i perpendicular to the bc plane. Depending on the polarisation, the reflectance runs from 55 to 62%, a contrast of 7 points.", "The absorption of a small sphere of it in water has no strong, clear peak between 0.5 and 5 eV, but rises to 80 μm² per μm³ by 5 eV. The sphere's plasmon needs ε₁ near −3.5 and a small ε₂.", "From 0.64 eV to 2.05 eV, ε₁ is negative for one polarisation and positive for another, and that is the widest of several such stretches. But to count as hyperbolic it has to be larger in size than ε₂ in both, and no such range is 0.05 eV wide. Within that stretch it comes nearest at 1.24 eV, where ε is −10 + 33i nearly perpendicular to the ab plane and 3.6 + 30i at 7° from a."]}, "run_times": {"this_property": ["r²SCAN single point with independent-particle optics (14 atoms, 225 k-points, 292 bands, k·p interpolation between the k-points): 2.4 min on 16 vCPUs (AMD EPYC)."]}}